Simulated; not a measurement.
{"formula": "MgPd2Cu", "space_group": "Fm-3m", "property": "surface energy and work function", "of": {"face": "(1 0 0)", "terminations": ["2 Pd, with MgCu at 1.53 Å beneath it as cut", "MgCu, with 2 Pd at 1.53 Å beneath it as cut"]}, "method": {"name": "r²SCAN on a slab", "program": "dft", "known_error": "In our r²SCAN tests, work functions were 0.2 eV too low on average and up to 0.7 (37 faces of 16 crystals), and five elements' mean surface energies within 21% of measurement; compounds' are untested."}, "notes": ["The surface stress is rough: in our test on one face of a metal, it went from 0.8 to 1.9 N/m with the mesh and the thickness.", "The cut breaks 21.5 Mg–Pd (2.64 Å), 21.5 Pd–Cu (2.64 Å), 10.7 Mg–Cu (3.05 Å) and 10.7 Pd–Pd (3.05 Å) bonds per nm², for the two new faces together.", "The slab's two sides differ, so its energy and stress are their means, and any pair of numbers is in the order of the terminations.", "The slab is bare and stoichiometric. A learned potential (PET-OMat) chose its cut and starting positions, from which r²SCAN relaxed it, with its middle held. A reconstruction may have been missed, and no other thickness was tried."], "structure": {"cell": {"a": 6.104}, "sites": [["Mg", "4a", 0, 0, 0], ["Pd", "8c", 0.25, 0.25, 0.25], ["Cu", "4b", 0.5, 0.5, 0.5]], "relaxed_in": "r²SCAN", "starting_structure": "a calculated one from the Open Quantum Materials Database", "slab": {"atoms": 20, "thickness_A": 15.3, "surface_cell": {"a": 4.32, "b": 4.32, "gamma": 90.0}}}, "values": {"mean_surface_energy_J_per_m2": 1.67, "work_function_eV": [4.41, 3.25], "mean_tensile_surface_stress_averaged_over_directions_N_per_m": 1.4, "outer_atoms_move_out_from_slab_middle_A": [{"Pd": -0.12}, {"Mg": 0.02, "Cu": -0.12}]}, "ground_state": {"method": "r²SCAN", "program": "dft", "energy_above_hull_meV_per_atom": 0, "magnetic_order": "none"}, "notes_on_the_results": {"notes": ["Another cut of this face gives 1.73 J/m²."]}, "run_times": {"this_property": ["The learned potential PET-OMat, first guess at the structure, which DFT may not use (4 atoms): 9 s on 4 vCPUs (AMD EPYC).", "The learned potential PET-OMat, screening and relaxations of candidate slabs, 3 runs (at most 112 atoms): from 22 s (1 face) to 82 s (8 faces) on 16 vCPUs, summing to 2.3 min.", "r²SCAN relaxation in a fixed cell, 6 runs (cell with vacuum, 4 steps): from 13 s (16 atoms, 81 k-points) to 48 s (32 atoms, 45 k-points) on 16 vCPUs, summing to 3.0 min.", "r²SCAN single point, 6 runs: from 22 s (20 atoms, 169 k-points, cell with vacuum) to 73 s (32 atoms, 104 k-points, cell with vacuum) on 16 vCPUs, summing to 4.4 min.", "r²SCAN single point, 5 runs: from 68 s (4 atoms, 3,211 k-points) to 2.4 min (4 atoms, 3,627 k-points) on 4 vCPUs (Intel Xeon), summing to 8.0 min.", "Together these used 3.1 vCPU-hours.", "These runs were for 6 cuts of its faces together."]}}